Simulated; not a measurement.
{"formula": "La12In3Al", "space_group": "P4/mmm", "property": "relaxed structure and formation energy", "method": {"name": "r²SCAN", "program": "dft", "known_error": "On alloys and other crystals with few anions or none in our tests, it missed measured formation enthalpies by 0.05 eV per atom and volumes by 1.5% on average. Its competing phases and elements may have used any of our builds. Put on one zero, their energies agreed within 0.13 meV per atom in nine of ten, but about one magnetic run in fifty ended in another state."}, "notes": ["A learned potential took the relaxation's first steps, and DFT finished it. No distortion of lower symmetry was looked for, except any that an order of spins or orbitals brings, so the crystal may be unstable against one.", "The hull is built from a list of measured and predicted phases of these elements, in the same method. Most of those were relaxed by a learned potential and then loosely by DFT, which in a few left the potential's cell as it was.", "The states at the Fermi level are averaged over about 0.1 eV.", "A label such as La1 counts that element's sites, in the structure's order.", "The formation energy is relative to double hcp La, tetragonal In and fcc Al.", "Our list of phases has no other structure of this formula, so none was compared."], "caution": "Some of these results are doubtful; see the notes after them.", "structure": {"cell": {"a": 5.056, "c": 20.231}, "sites": [["La", "1a", 0, 0, 0], ["La", "1b", 0, 0, 0.5], ["La", "2g", 0, 0, 0.2532], ["La", "4i", 0, 0.5, 0.1262], ["La", "4i", 0, 0.5, 0.379], ["In", "1c", 0.5, 0.5, 0], ["In", "2h", 0.5, 0.5, 0.2517], ["Al", "1d", 0.5, 0.5, 0.5]], "relaxed_in": "r²SCAN", "before_relaxation": {"source": "a calculated one from the Alexandria database", "space_group": "P4/mmm", "cell": {"a": 5.044, "c": 20.139}, "sites": [["La", "1a", 0, 0, 0], ["La", "1b", 0, 0, 0.5], ["La", "2g", 0, 0, 0.2531], ["La", "4i", 0, 0.5, 0.1261], ["La", "4i", 0, 0.5, 0.3792], ["In", "1c", 0.5, 0.5, 0], ["In", "2h", 0.5, 0.5, 0.2521], ["Al", "1d", 0.5, 0.5, 0.5]]}}, "values": {"formation_energy_eV_per_atom": -0.344, "energy_above_hull_meV_per_atom": 15, "cohesive_energy_eV_per_atom": 3.97, "band_gap_eV": 0.0, "states_at_fermi_level_per_eV_per_atom": 1.32, "unenhanced_sommerfeld_coefficient_mJ_per_K2_per_mol_of_atoms": 3.12, "density_g_per_cm3": 6.55, "volume_Å3_per_atom": 32.32, "magnetic_order": "ferromagnetic", "kind_of_order_is_decided_in_this_method": false, "net_moment_μB_per_formula_unit": 2.7, "dimensions_of_bonding": 3, "is_polar": false, "nearest_neighbours_Å": {"La–Al": 3.52, "La–La": 3.52, "La–In": 3.57}, "neighbours": {"La1, La3 and La4": "4 In at 3.57 to 3.59 Å and 8 La at 3.57 to 3.60 Å [cuboctahedron]", "La2": "8 La at 3.52 Å and 4 Al at 3.57 Å [cuboctahedron]", "La5": "8 La (2 at 3.52, 4 at 3.57 and 2 at 3.59 Å), 2 Al at 3.52 Å and 2 In at 3.61 Å [cuboctahedron]", "In1 and In2": "12 La at 3.57 to 3.61 Å [cuboctahedron]", "Al": "12 La (8 at 3.52 and 4 at 3.57 Å) [cuboctahedron]"}, "lowest_mixture_of_other_formulas": [{"formula": "La3In", "space_group": "P6_3/mmc", "share_of_atoms": 0.75, "formation_energy_eV_per_atom": -0.392, "structure_is_by_analogy": true}, {"formula": "La3Al", "space_group": "P6_3/mmc", "share_of_atoms": 0.25, "formation_energy_eV_per_atom": -0.259, "structure_is_from": "the Materials Project"}], "energy_above_that_mixture_meV_per_atom": 15}, "notes_on_the_results": {"notes": ["The La₃In in the mixture lies 6 meV per atom below a measured form, which is in space group Pm-3m (COD 1538828).", "The relaxed crystal is itself among the listed phases, one from Alexandria.", "The magnetic order is undecided, since the lowest states are too close to rank with confidence. DFT often gives a metal weak moments that the real one lacks, so this one's may not be real."]}, "run_times": {"relaxation_and_ground_state": ["The learned potential PET-MAD, first guess at the structure, which DFT may not use (16 atoms): 9 s on 4 vCPUs (AMD EPYC).", "r²SCAN single point, 6 runs (16 atoms): from 17 s (64 k-points, light settings) to 2.4 min (64 k-points, spin-polarised, light settings) on 4 vCPUs (AMD EPYC), summing to 7.5 min.", "r²SCAN single point, 15 runs: from 16 s (16 atoms, 98 k-points, spin-polarised, light settings) to 87 s (16 atoms, 484 k-points, spin-polarised) on 16 vCPUs (AMD EPYC), summing to 9.6 min.", "r²SCAN relaxation, 2 runs (16 atoms, 72 k-points, spin-polarised, 4 steps): 34 to 47 s each on 16 vCPUs (AMD EPYC).", "r²SCAN single point with band energies (16 atoms, 484 k-points, bands at 62 k-points, spin-polarised): 1.9 min on 16 vCPUs (AMD EPYC).", "Together these used 3.9 vCPU-hours."]}}